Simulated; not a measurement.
{"formula": "SiC", "space_group": "F-43m", "property": "point defect", "of": {"defect": "W on Si's site"}, "method": {"name": "DD-RSH-CAM supercell at one k-point, with the atoms relaxed from where r²SCAN left them after a search in PBEsol, and corrected for its size, with r²SCAN's changes of energy in a larger supercell of 144 atoms", "program": "VASP 6.6.1, with our DFT code for the band gap and the permittivities, and pydefect 0.10.1 for the correction", "known_error": "Only four levels of V to Ni in semiconductors were checked, which were 0.5 eV from measured ones on average and up to 1.2; those tests had no larger supercell, no relaxation in the hybrid and no 4d or 5d guest. This method failed a later check on impurities of many sorts, though it would have passed without the cases in Ge. It missed 6 of 24 measured levels, and we allowed at most a fifth. With each missed one put at a band edge, it was off by 19% of the gap on average, and a guess of mid-gap by 28%. That leaves out 82 more, which it hadn't settled or hadn't been run for. Of the 17 in hosts other than Ge it missed 3, and was off by 14%, against that guess's 25%."}, "notes": ["VASP then relaxed the perfect cell and five of the defect's structures in DD-RSH-CAM, on the same lattice. The perfect cell's atoms hardly moved. The valence-band top is the perfect cell's highest level, moved by r²SCAN's step from its k-point to the true top, and the gap of 2.5 eV is DD-RSH-CAM's by our DFT code. DD-RSH-CAM's share of exact exchange falls from 100% at short range to 15% at long range, which is the inverse of the crystal's electronic permittivity, and is half way between at 0.3 Å.", "Where W has a partly filled d or f shell, its levels are less sure, since its starting structures and spins come from semilocal functionals, and a hybrid too can misplace such a shell.", "Each charge's spin was chosen at a k-point that splits degenerate levels, and in PBEsol unless another came close there, so a higher one may be the true one. Only the nearest neighbours are listed, so longer bonds may be left out.", "Spin–orbit coupling is left out, though it is strong in the 5d shell of W, so any level or spin that involves that shell is less sure.", "The remaining notes are on the crystal's structure and ground state.", "The gap in r²SCAN is typically 20 to 30% too narrow, by our tests."], "structure": {"cell": {"a": 4.356}, "sites": [["Si", "4a", 0, 0, 0], ["C", "4c", 0.25, 0.25, 0.25]], "relaxed_in": "r²SCAN", "starting_structure": "a measured one from the Crystallography Open Database"}, "values": {"host_band_gap_eV": 2.46, "stable_charges": [2, 1, 0], "transition_levels": [{"charges": "+2/+1", "above_valence_band_eV": 1.16, "below_conduction_band_eV": 1.3}, {"charges": "+1/0", "above_valence_band_eV": 1.78, "below_conduction_band_eV": 0.68}], "capture_of_a_carrier": {"charge_before": 2, "captures": "electron", "zero_phonon_line_eV": 1.3, "relaxation_energy_eV": 0.36, "mean_phonon_energy_meV": 102, "huang_rhys_factor": 3.5, "classical_barrier_to_nonradiative_capture_eV": 0.62, "emission_peak_if_radiative_eV": 0.94, "emission_width_at_300_K_eV": 0.46}}, "measured": ["Measured on SiC (4H, P63mc): defect level below the conduction band 1.45 eV (for W, deep donor (+/0), approximate optical photoionization threshold, photo-induced absorption threshold)."], "ground_state": {"method": "r²SCAN", "program": "our DFT code", "energy_above_hull_meV_per_atom": 0, "magnetic_order": "none"}, "notes_on_the_results": {"notes": ["Charges from +2 to −2 were calculated, in a supercell of 72 atoms whose images lie 9.7 Å apart. There, at one mean-value k-point, away from Γ, VASP relaxed 19 defect structures with PBEsol, and then, with r²SCAN, the best at each charge that the defect held. A relaxation stops, often at its first step in the second functional, once it is predicted to gain under 4 meV more in the first or 8 meV in the second, and that gain is counted. One that runs out of steps may have up to 50 meV left. The size correction (after Kumagai and Oba) uses a static permittivity of 9.8.", "With r²SCAN, VASP also relaxed the states that are stable or nearly so in a larger supercell, of 144 atoms whose images lie 12.7 Å apart, and corrected them likewise. That changed their energies by −0.09 eV at +2, −0.01 eV at +1 and +0.03 eV at 0. DD-RSH-CAM wasn't run in that cell, and its energies at those charges are given the same changes.", "As the Fermi level rises through the gap, the defect's charge goes from +2 to +1, then 0. (+2/+1) lies 1.16 eV above the valence-band top and 1.30 eV below the conduction-band bottom. (+1/0) lies 1.78 eV above the valence-band top and 0.68 eV below the conduction-band bottom. No negative state was found to be stable in the gap (though the crossing (0/−1) lies only 0.42 eV inside the conduction band).", "Counting from the valence-band top, the study from r²SCAN's energies, in HSE06's gap of 2.2 eV, has (+2/+1) at 1.29 eV; (+1/0) at 1.88 eV. That puts (+2/+1) 0.94 eV and (+1/0) 0.35 eV below HSE06's conduction-band bottom.", "At a charge of +2, it has 4 C at 1.94 Å, where Si had 4 C at 1.89 Å. At a charge of +1, with one unpaired electron and 82% of the atoms' spin on one W, it has 4 C at 1.99 Å, where Si had 4 C at 1.89 Å. At a charge of 0, with two unpaired electrons and 84% of the atoms' spin on one W, it has 4 C at 2.03 Å, where Si had 4 C at 1.89 Å.", "The defect's own relaxation in DD-RSH-CAM gained 0.01 eV at +2, 0.01 eV at +1, 0.01 eV at 0, 0.01 eV at −1 and 0.01 eV at −2.", "At a charge of +2 the defect can capture an electron from the conduction-band bottom, which frees 1.30 eV. The atoms then move, by 0.6 amu^½ Å in mass-weighted distance, and give 0.36 eV to phonons, so the emission peaks at 0.94 eV. Of that relaxation, 0.11 eV is the correction for the cell's size, mostly for the ions' polarisation beyond it. The motion and its forces are only those within the cell. By the forces that set off that motion, the phonons' mean energy is 102 meV, and so the Huang–Rhys factor is 3.5. That makes the band 0.45 eV wide at half its height in the cold, and 0.46 eV at 300 K. The two states' parabolas cross 0.62 eV up, which is the classical barrier to capture without light. Any error in DD-RSH-CAM's gap passes into these energies. Stiff modes rule the phonons' mean energy, so the Huang–Rhys factor is a lower bound. This isn't the light of a transition within W's own d or f shells, which wasn't calculated. This hybrid's light wasn't checked against measurement.", "The functionals r²SCAN, HSE06 and DD-RSH-CAM agree that this defect can turn positive (a donor level), and that it is stable at a charge of +2, +1 and 0. A level counts here however deep it is, and needn't dope the crystal. Of the levels that can be compared, (+1/0) differs most: r²SCAN, HSE06 and DD-RSH-CAM put it 84%, 79% and 72% of the way up their gaps, and differ by 12% of the gap. These results aren't independent: each hybrid starts from r²SCAN's structures and spins and tries no other charge, and r²SCAN takes HSE06's band edges.", "Across a series of dopants on Si's site in this crystal, r²SCAN, HSE06 and DD-RSH-CAM mostly agree on the trend of the levels that all three give as values. Among 16 dopants, 63 pairs of those levels have the same charges and lie at least 5% of the gap apart in some functional, and all three put 58 of these pairs in the same order. That leaves out any level that one of them doesn't settle, on which they may agree less. On whether a dopant can turn positive, negative, both or neither anywhere in the gap, they agree for 14 of the 20 whose stable charges all three give."]}, "run_times": {"this_property": ["Our DFT code, r²SCAN DFPT permittivity and Born charges with their ground state (2 atoms, 432 k-points, further k-points of its own for the field's response): 5 s on 4 vCPUs (Intel Xeon Platinum 8488C).", "Our DFT code, RPA@r²SCAN dielectric matrix at one q-point with its ground state (2 atoms, 16 k-points, 186 empty bands, 150 eV screening cutoff): 2 s on 4 vCPUs (Intel Xeon).", "Our DFT code, DD-RSH-CAM single point (2 atoms, 432 k-points): 3 s on 16 vCPUs (AMD EPYC).", "Our DFT code, DD-RSH-CAM's screened stand-in single point with band energies (2 atoms, 432 k-points, bands at 1 k-point): 5 s on 16 vCPUs (AMD EPYC).", "Our DFT code, r²SCAN single point (2 atoms, 432 k-points): 3 s on 4 vCPUs (AMD EPYC).", "Our DFT code, HSE06 single point with band energies (2 atoms, 432 k-points, bands at 1 k-point): 4 s on 16 vCPUs (AMD EPYC).", "Our DFT code, r²SCAN single point with band energies (2 atoms, 10×10×10 k-mesh, bands at 4 k-points): 3 s on 4 vCPUs (AMD EPYC).", "Our DFT code, r²SCAN DFPT Γ-point phonons, permittivity and Born charges with their ground state (2 atoms, 432 k-points, further k-points of its own for the field's response): 5 s on 4 vCPUs (AMD EPYC).", "pydefect, finite-size charge corrections, 27 runs: 2 to 3 s each on 4 vCPUs (AMD EPYC), summing to 71 s.", "Its runs, timed or not, include those on the perfect crystal, and the semilocal search for the defect's structures."]}}